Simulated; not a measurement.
{"formula": "AuAlTe2", "space_group": "Ibam", "property": "band gap under pressure", "method": {"name": "r²SCAN+rVV10, from cells of slightly less and more volume with the shape and atoms relaxed, at 0 K", "program": "dft", "known_error": "In our tests of r²SCAN on nine mostly stiff crystals without moments, the gap's dE/d ln V was on average 1.0 eV from the measured one and its dE/dP 7 meV per GPa, though a soft crystal's error per GPa can be many times that."}, "notes": ["Its molecules, chains or layers are only weakly bound to one another, so the modulus, and any slope per GPa, is rough.", "The slopes leave out spin–orbit coupling, which can change them.", "The remaining notes are on the crystal's structure and ground state.", "Without spin–orbit coupling, a narrow gap in r²SCAN+rVV10 of a compound of Sb, Te, Hg or Tl can be too wide as well as too narrow."], "caution": "The crystal's structure or ground state is in some doubt; see the notes after the results.", "structure": {"cell": {"a": 7.119, "b": 9.928, "c": 6.623}, "sites": [["Au", "4c", 0, 0, 0], ["Al", "4b", 0.5, 0, 0.25], ["Te", "8j", 0.2004, 0.3496, 0]], "relaxed_in": "r²SCAN+rVV10", "starting_structure": "a calculated one from the Open Quantum Materials Database"}, "values": {"gap_slope_with_pressure_meV_per_GPa": -231, "gap_slope_with_log_volume_eV": 4.66, "least_direct_gap_slope_with_log_volume_eV": 4.66, "hydrostatic_bulk_modulus_GPa": 20.2}, "ground_state": {"method": "r²SCAN+rVV10", "program": "dft", "energy_above_hull_meV_per_atom": 7, "band_gap_eV": 1.08, "band_gap_with_spin_orbit_eV": 1.0, "magnetic_order": "none"}, "notes_on_the_results": {"notes": ["With 2% less and more volume (steps of 0.02 in ln V), and the shape and atoms relaxed, the pressure changes by +0.44 and −0.37 GPa, which is a bulk modulus of 20.2 GPa. Each 1% of volume changes a by 0.02%, b by 0.83% and c by 0.15%.", "The r²SCAN+rVV10 gap changes by −95 meV when squeezed and by +91 meV when stretched, so dE/d ln V is 4.66 eV and dE/dP is −231.3 meV per GPa.", "The gap stays direct, so the least direct gap has nearly the same slope.", "The remaining notes are on the crystal's structure and ground state.", "Learned potentials relaxed some other structures of this formula and put them higher, and DFT didn't calculate them, so one may still be lower."]}, "run_times": {"this_property": ["r²SCAN+rVV10 relaxation in a fixed cell, 8 runs (8 atoms, 192 k-points): from 7 s (1 step) to 18 s (4 steps) on 16 vCPUs (AMD EPYC), summing to 94 s.", "r²SCAN+rVV10 single point with band energies, 3 runs (8 atoms): from 13 s (48 k-points, bands at 37 k-points) to 17 s (5×5×5 k-mesh, bands at 46 k-points) on 4 vCPUs (AMD EPYC), summing to 43 s.", "Together these used 28 vCPU-minutes."]}}